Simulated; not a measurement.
{"formula": "Na6PdF8", "space_group": "Fm-3m", "property": "effective masses", "method": {"name": "r²SCAN without spin–orbit coupling or phonons, as the bare bands' conductivity masses, averaged over each edge's carriers at 300 K", "program": "The DFT code and BoltzTraP2 26.3.1"}, "notes": ["The distance to the next band is the least at one k-point, among the states within 0.1 eV of the edge.", "The masses are averaged over magnetic domains.", "The moments are held in their order, which a real crystal may have lost at 300 K. Another order, even of nearly the same energy, can halve or double a heavy mass.", "The remaining notes are on the crystal's structure and ground state.", "r²SCAN can choose the wrong magnetic order, or give one to a crystal that really has none."], "caution": "Some of these results are doubtful; see the notes after them.", "values": {"electron_mass_mₑ": 9.5, "electron_density_of_states_mass_mₑ": 7.9, "effective_density_of_conduction_states_at_300_K_per_cm3": 5.6e+20, "distance_to_the_next_conduction_band_of_its_spin_eV": 0.0, "hole_mass_mₑ": 13, "hole_density_of_states_mass_mₑ": 10, "effective_density_of_valence_states_at_300_K_per_cm3": 8.1e+20, "distance_to_the_next_valence_band_of_its_spin_eV": 0.0}, "structure": {"cell": {"a": 9.243}, "sites": [["Na", "24d", 0, 0.25, 0.25], ["Pd", "4a", 0, 0, 0], ["F", "8c", 0.25, 0.25, 0.25], ["F", "24e", 0.2347, 0, 0]], "relaxed_in": "r²SCAN", "starting_structure": "a calculated one from the Alexandria database"}, "ground_state": {"method": "r²SCAN", "program": "dft", "energy_above_hull_meV_per_atom": 19, "magnetic_order": "antiferromagnetic"}, "notes_on_the_results": {"notes": ["The gap of these bands, 2.26 eV, is well under HSE06's, 4.01, so their edges may be other states than the real ones, or have other shapes.", "The magnetic cell is twice as large as the crystal's primitive cell. That folds the bands, so the next band can be the same one, brought from another wavevector.", "The remaining notes are on the crystal's structure and ground state.", "Without a U, the gap in r²SCAN of a compound with moments on an open d shell can be several times too narrow."], "on_the_method": {"known_error": "We have no test on magnets or on bands as narrow as its electrons' and holes', whose masses depend strongly on the functional, and whose real carriers often hop as small polarons."}}, "run_times": {"this_property": ["r²SCAN single point with band energies, 4 runs (30 atoms, 108 k-points, spin-polarised): from 28 s (bands at 24 k-points) to 2.4 min (bands at 320 k-points) on 16 vCPUs (Intel Xeon), summing to 5.3 min.", "BoltzTraP2, band interpolation and Boltzmann transport (30 atoms, 8 bands, 92 irreducible k-points): 4 s on 4 vCPUs (AMD EPYC).", "Together these used 86 vCPU-minutes."]}}